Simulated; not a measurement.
{"formula": "V6O5F19", "space_group": "P1", "property": "relaxed structure and formation energy", "method": {"name": "r²SCAN+U+rVV10 (U = 1 eV on V)", "program": "dft", "known_error": "On oxides and halides with a U in our tests, it missed measured formation enthalpies by 0.03 eV per atom and volumes by 2% on average; but in 131 F-rich crystals, r²SCAN+rVV10, mostly without a U, made every volume smaller than the measured one, by 6% on average. Its competing phases and elements may have used any of our builds. Put on one zero, their energies agreed within 0.13 meV per atom in nine of ten, but about one magnetic run in fifty ended in another state."}, "notes": ["The energies of the metals with a U, and of O₂, F₂ and Cl₂, each have a shift that is fitted to measured formation enthalpies.", "In our tests on fluorides of Cr and Co, the method favoured the metal's higher valence by about 0.2 eV per metal atom, which bears on the energy above the hull.", "A label such as V1 counts that element's sites, in the structure's order.", "The formation energy is relative to V's fitted energy, O₂'s fitted energy and F₂'s fitted energy.", "Its gap is called direct or indirect in the zone of the magnetic cell, which is twice as large as the crystal's primitive cell and folds its bands.", "In our tests on five chlorides and bromides, the gap in r²SCAN with a U was up to 1.5 eV too narrow. We have tested no fluoride, whose gap may be several eV too narrow.", "r²SCAN+U+rVV10 can choose the wrong magnetic order, or give one to a crystal that really has none.", "A U can give moments to a compound with one d electron that really has none, as it does the metal SrVO₃, and VO₂, whose ions really pair."], "caution": "Some of these results are doubtful; see the notes after them.", "values": {"formation_energy_eV_per_atom": -2.726, "energy_above_hull_meV_per_atom": 21, "band_gap_eV": 1.89, "gap_is_direct": true, "least_direct_gap_eV": 1.89, "density_g_per_cm3": 3.37, "volume_Å3_per_atom": 12.26, "magnetic_order": "antiferromagnetic", "kind_of_order_is_decided_in_this_method": true, "net_moment_μB_per_formula_unit": 0.0, "dimensions_of_bonding": 2, "is_polar": true, "nearest_neighbours_Å": {"V–O": 1.6, "V–F": 1.73}, "neighbours": {"V1, V3, V5 and V6": "2 O (1 at 1.61 and 1 at 2.04 to 2.07 Å) and 4 F (3 at 1.73 to 1.78 and 1 at 2.30 to 2.36 Å) [VO₂F₄ octahedron, uneven bonds, angles 75 to 105°]", "V2": "5 F at 1.73 to 1.98 Å and 1 O at 2.08 Å [VF₅O octahedron, uneven bonds, angles 83 to 97°]", "V4": "1 O at 1.60 Å and 5 F (4 at 1.73 to 1.93 and 1 at 2.24 Å) [VOF₅ octahedron, uneven bonds, angles 77 to 103°]", "O1, O2, O3, O4 and O5": "2 V (1 at 1.60 to 1.61 and 1 at 2.04 to 2.08 Å) (148 to 153° apart)", "F1, F2, F3, F8, F9, F10, F11, F12, F13, F17, F18 and F19": "1 V at 1.73 to 1.74 Å", "F4 and F16": "2 V at 1.88 to 1.98 Å (139 to 151° apart)", "F5, F6, F7, F14 and F15": "2 V (1 at 1.77 to 1.81 and 1 at 2.24 to 2.36 Å) (135 to 145° apart)"}, "shortest_distances_of_other_pairs_Å": {"V–V": 3.54}, "lowest_mixture_of_other_formulas": [{"formula": "VOF3", "space_group": "P2_1/c", "share_of_atoms": 0.833, "formation_energy_eV_per_atom": -2.7, "structure_is_from": "our own calculations"}, {"formula": "VF4", "space_group": "P2_1/c", "share_of_atoms": 0.167, "formation_energy_eV_per_atom": -2.982}], "energy_above_that_mixture_meV_per_atom": 21}, "structure": {"cell": {"a": 5.042, "b": 5.377, "c": 13.729, "alpha": 81.16, "beta": 89.94, "gamma": 89.49}, "sites": [["V", "1a", 0, 0, 0], ["V", "1a", -0.0065, 0.5608, 0.6661], ["V", "1a", 0.0994, 0.273, 0.3426], ["V", "1a", 0.4783, 0.0303, 0.6728], ["V", "1a", 0.535, 0.5018, 0.9998], ["V", "1a", 0.5976, 0.742, 0.3266], ["O", "1a", 0.3403, 0.4478, 0.3666], ["O", "1a", 0.3092, 0.7786, 0.7], ["O", "1a", 0.7083, 0.7518, 0.9709], ["O", "1a", 0.84, 0.5648, 0.3021], ["O", "1a", 0.8241, 0.2517, 0.9713], ["F", "1a", 0.1255, 0.284, 0.2163], ["F", "1a", 0.1204, 0.9428, 0.8867], ["F", "1a", 0.1285, 0.6185, 0.5493], ["F", "1a", 0.2011, 0.2583, 0.7005], ["F", "1a", 0.2267, 0.6226, 0.0362], ["F", "1a", 0.2328, -0.0375, 0.3689], ["F", "1a", 0.3049, 0.1191, 0.0366], ["F", "1a", 0.403, 0.78, 0.2207], ["F", "1a", 0.403, 0.1248, 0.5495], ["F", "1a", 0.4119, 0.4433, 0.8873], ["F", "1a", 0.6253, 0.725, 0.4532], ["F", "1a", 0.6241, 0.065, 0.7844], ["F", "1a", 0.6276, 0.3902, 0.1201], ["F", "1a", 0.7055, 0.3878, 0.6357], ["F", "1a", 0.7304, 0.0492, 0.3009], ["F", "1a", 0.7934, 0.8806, 0.635], ["F", "1a", 0.9015, 0.8895, 0.1197], ["F", "1a", 0.9051, 0.2338, 0.4487], ["F", "1a", 0.9103, 0.5622, 0.7883]], "relaxed_in": "r²SCAN+U+rVV10 (U = 1 eV on V)", "before_relaxation": {"source": "a calculated one from the Materials Project", "space_group": "P1", "cell": {"a": 5.369, "b": 5.503, "c": 15.137, "alpha": 79.7, "beta": 89.95, "gamma": 89.31}, "sites": [["V", "1a", 0, 0, 0], ["V", "1a", 0.0135, 0.5833, 0.6681], ["V", "1a", 0.0713, 0.2933, 0.3396], ["V", "1a", 0.4926, 0.0529, 0.6709], ["V", "1a", 0.5456, 0.5029, 0.999], ["V", "1a", 0.5695, 0.7497, 0.3311], ["O", "1a", 0.287, 0.4972, 0.3525], ["O", "1a", 0.3147, 0.8075, 0.6902], ["O", "1a", 0.7138, 0.7554, 0.9756], ["O", "1a", 0.7861, 0.5412, 0.3179], ["O", "1a", 0.8272, 0.2543, 0.9774], ["F", "1a", 0.067, 0.3111, 0.2217], ["F", "1a", 0.0971, 0.9513, 0.8927], ["F", "1a", 0.1136, 0.657, 0.5553], ["F", "1a", 0.2221, 0.2852, 0.6931], ["F", "1a", 0.2455, 0.62, 0.0281], ["F", "1a", 0.248, 0.0036, 0.3556], ["F", "1a", 0.2947, 0.1172, 0.0295], ["F", "1a", 0.4369, 0.83, 0.2224], ["F", "1a", 0.4434, 0.1731, 0.5563], ["F", "1a", 0.4458, 0.4486, 0.8928], ["F", "1a", 0.568, 0.7285, 0.4492], ["F", "1a", 0.6041, 0.0765, 0.7787], ["F", "1a", 0.6176, 0.3765, 0.1119], ["F", "1a", 0.7361, 0.4092, 0.6455], ["F", "1a", 0.7479, 0.0325, 0.3153], ["F", "1a", 0.7942, 0.8969, 0.6443], ["F", "1a", 0.9234, 0.8693, 0.1118], ["F", "1a", 0.9407, 0.2118, 0.4485], ["F", "1a", 0.9534, 0.576, 0.7836]]}}, "notes_on_the_results": {"notes": ["DFT reaches this structure both by itself and after a learned potential has taken the relaxation's first steps. No distortion of lower symmetry was looked for, except any that an order of spins or orbitals brings, so the crystal may be unstable against one.", "The hull is built from a list of measured and predicted phases of these elements, in the same method. Most of those were relaxed by a learned potential and then loosely by DFT, which in a few left the potential's cell as it was. Where a further search of such a phase's structure and magnetic order ended lower and lowers the hull, that result counts.", "The crystal's relaxation moved far from the starting structure.", "Through their 2 O and 4 F, V1, V3, V5 and V6 each share corners with 4 V (V–O/F–V 135 to 153°). Through their 1 O and 5 F, V2 and V4 each share corners with 4 V (V–O/F–V 139 to 151°).", "The strongest bonds, judged by their lengths, form layers, and the shortest contact between those is O–F at 2.83 Å.", "Another structure of this formula, one from the Materials Project in space group P1 too but with its atoms arranged differently, lies 5 meV per atom below the crystal. That structure has a formation energy of −2.731 eV per atom and 11.9 Å³ per atom, and is listed with 30 atoms in its primitive cell. On its own mesh of k-points, that structure's gap is 1.8 eV in r²SCAN+U+rVV10 (a full calculation may find another magnetic order, and a gap that differs by about 1 eV).", "Occupations of the d shells' natural orbitals, out of 1 for each spin, with U = 1 eV on V: V1, 0.36, 0.32, 0.31, 0.30, 0.23 in both spins; V2, majority 0.97, 0.33, 0.24, 0.22 × 2 and minority 0.29, 0.22, 0.20, 0.18, 0.10; V3, 0.36, 0.32, 0.31, 0.30, 0.22 in both spins; V4, majority 0.37, 0.33, 0.32, 0.29, 0.22 and minority 0.36, 0.32, 0.29, 0.28, 0.22. Other sites are left out.", "The electrons with a U may settle in several states, and this is the lowest that a search found in this cell."]}, "run_times": {"relaxation_and_ground_state": ["The learned potential PET-OMat, first guess at the structure, which DFT may not use (30 atoms): 11 s on 4 vCPUs (Intel Xeon).", "r²SCAN+U+rVV10 single point, 25 runs: from 11 s (30 atoms, 32 k-points, light settings) to 2.1 min (60 atoms, 36 k-points, spin-polarised, light settings) on 16 vCPUs (AMD EPYC), summing to 16 min.", "r²SCAN+U+rVV10 search for the lowest filling of the orbitals, 3 runs (spin-polarised, light settings): from 23 s (30 atoms, 9 k-points) to 40 s (60 atoms, 4 k-points) on 16 vCPUs (AMD EPYC), summing to 90 s.", "r²SCAN+U+rVV10 relaxation, 9 runs (spin-polarised): from 21 s (30 atoms, 18 k-points, 2 steps) to 3.8 min (60 atoms, 18 k-points, 12 steps) on 16 vCPUs (AMD EPYC), summing to 15 min.", "r²SCAN+U+rVV10 single point with band energies, 2 runs (60 atoms, 60 k-points, spin-polarised): 3.8 min (bands at 57 k-points) and 5.2 min (bands at 75 k-points) on 16 vCPUs (AMD EPYC).", "Together these used 11 vCPU-hours."]}}